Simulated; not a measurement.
{"formula": "LiMoP2O7", "space_group": "P2_1", "property": "electronic permittivity and Born charges", "method": {"name": "HSE06 perturbation theory, with the ions held, on the structure from r²SCAN+U (U = 2.7 eV on Mo), in its magnetic order", "program": "dft", "known_error": "In our tests of HSE06 on 15 magnetic insulators, beside four in which it gave no value or didn't finish, the electronic permittivity was typically 6% from the measured one, and no crystal's mean error was much over 10%, except in two compounds of Eu, whose values were 20 and 51% too high, but no tested crystal had a moment on a 4d or 5d metal."}, "notes": ["The indices and the reflectance, at normal incidence, hold well below the gap and above the vibrations, and the polarisability is by Clausius and Mossotti's relation. A single permittivity is a mean over directions, and the single index and the reflectance follow from the mean electronic permittivity. The principal indices are listed lowest first, and the birefringence is their spread.", "Tensors have x along a and y in the plane of a and b, and a Born tensor is that of the atom at its site's listed position, with a row for each direction of the field. An element's sites are numbered in the structure's order.", "The structure's stability wasn't tested in HSE06.", "The remaining notes are on the crystal's structure and ground state.", "The gap in r²SCAN+U may be too narrow, but a U on Mo or W can also open a gap in a crystal that is really a metal.", "r²SCAN+U can choose the wrong magnetic order, or give one to a crystal that really has none."], "caution": "The crystal's structure or ground state is in some doubt; see the notes after the results.", "structure": {"cell": {"a": 4.908, "b": 8.441, "c": 7.082, "beta": 109.04}, "sites": [["Li", "2a", 0.1858, 0, 0.1679], ["Mo", "2a", 0.2105, 0.6446, 0.225], ["P", "2a", 0.2074, 0.9315, 0.5795], ["P", "2a", 0.406, 0.3229, 0.034], ["O", "2a", 0.0582, 0.4617, 0.3636], ["O", "2a", 0.1388, 0.8487, 0.379], ["O", "2a", 0.2099, 0.1784, 0.9943], ["O", "2a", 0.237, 0.4773, 0.0093], ["O", "2a", 0.3808, 0.0811, 0.5831], ["O", "2a", 0.391, 0.826, 0.0883], ["O", "2a", 0.4054, 0.8046, 0.7361]], "relaxed_in": "r²SCAN+U (U = 2.7 eV on Mo)", "starting_structure": "a measured one from the Crystallography Open Database"}, "values": {"electronic_permittivity": 2.77, "refractive_index": 1.66, "principal_refractive_indices": [1.638, 1.669, 1.686], "birefringence": 0.047, "reflectance_below_the_gap": 0.062, "electronic_polarisability_Å3_per_formula_unit": 12.3, "electronic_permittivity_tensor": [[2.83, 0, -0.05], [0, 2.79, 0], [-0.05, 0, 2.7]], "born_charges_e": [{"site": "Li", "mean": 1.13, "tensor": [[1.01, -0.04, 0.03], [0.05, 1.17, -0.13], [-0.01, -0.14, 1.2]]}, {"site": "Mo", "mean": 3.47, "tensor": [[3.63, 0.26, -0.09], [-0.41, 3.71, -0.13], [-0.11, 0.09, 3.06]]}, {"site": "P1", "mean": 3.94, "tensor": [[4.1, 0.23, -0.25], [-0.42, 3.59, 0.81], [0.03, 0.36, 4.13]]}, {"site": "P2", "mean": 3.82, "tensor": [[4.09, 0.19, -0.02], [-0.4, 3.77, 0.76], [-0.22, 0.81, 3.6]]}, {"site": "O1", "mean": -1.76, "tensor": [[-2.58, -0.76, 0.7], [-0.84, -1.47, 0.53], [0.54, 0.42, -1.22]]}, {"site": "O2", "mean": -1.88, "tensor": [[-1.08, 0.24, 0.33], [0.36, -2.01, -1.21], [0.34, -1.14, -2.53]]}, {"site": "O3", "mean": -1.73, "tensor": [[-1.98, -0.73, -0.58], [-0.7, -1.84, -0.38], [-0.62, -0.49, -1.39]]}, {"site": "O4", "mean": -1.75, "tensor": [[-1.52, 0.71, 0.12], [0.8, -2.37, -0.53], [0.19, -0.71, -1.37]]}, {"site": "O5", "mean": -1.7, "tensor": [[-2.06, -0.85, -0.49], [-0.76, -1.7, -0.41], [-0.49, -0.35, -1.35]]}, {"site": "O6", "mean": -1.77, "tensor": [[-2.33, -0.33, 0.87], [-0.58, -1.51, 0.53], [0.94, 0.44, -1.48]]}, {"site": "O7", "mean": -1.76, "tensor": [[-1.29, 0.24, -0.62], [0.25, -1.35, 0.6], [-0.6, 0.57, -2.65]]}]}, "ground_state": {"method": "r²SCAN+U", "program": "dft", "energy_above_hull_meV_per_atom": 0, "magnetic_order": "ferromagnetic", "kind_of_order_is_decided_in_this_method": false}, "notes_on_the_results": {"notes": ["The remaining notes are on the crystal's structure and ground state.", "The magnetic order is undecided, since the lowest states are too close to rank with confidence.", "The gap depends on the order: in r²SCAN+U and on the same k-points, another state, with opposed spins and no net moment, has a gap that is 0.19 eV wider."]}, "run_times": {"this_property": ["HSE06 single point (22 atoms, 12 k-points, spin-polarised): 52 s on 16 vCPUs (Intel Xeon).", "HSE06 DFPT permittivity and Born charges with their ground state (22 atoms, 12 k-points, further k-points of its own for the field's response, spin-polarised): 6.0 min on 16 vCPUs (Intel Xeon).", "Together these used 1.8 vCPU-hours."]}}